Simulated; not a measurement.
{"formula": "Ba3Pt2Sn3", "space_group": "Cmcm", "property": "plasma frequency and Fermi velocity", "method": {"name": "r²SCAN", "program": "The DFT code and BoltzTraP2 26.3.1", "known_error": "In our tests on 28 metals, its plasma frequencies missed the measured ones by 13% in the median and were mostly too high, most of all in the magnets Fe and FeSn, at 1.7 and 2.6 times the measured."}, "notes": ["BoltzTraP2 interpolated the bands from 3855 irreducible k-points. The sums over the Fermi surface are at 300 K, without spin–orbit coupling. The plasma frequency is Drude's, unscreened. All electrons are taken to have one mean free path λ, which isn't calculated. Correlations that make electrons heavier are left out."], "structure": {"cell": {"a": 4.702, "b": 12.256, "c": 17.08}, "sites": [["Ba", "4c", 0, 0.1546, 0.25], ["Ba", "8f", 0, 0.4517, 0.1068], ["Pt", "8f", 0, 0.2546, 0.6092], ["Sn", "4c", 0, 0.8545, 0.25], ["Sn", "8f", 0, 0.1763, 0.0406]], "relaxed_in": "r²SCAN", "starting_structure": "a calculated one from the Alexandria database"}, "values": {"plasma_frequency_eV": 2.74, "rms_fermi_velocity_1e5_m_per_s": 4.15, "resistivity_times_mean_free_path_1e-16_ohm_m2": 29.2, "lowest_plasma_frequency_eV": 1.7, "highest_plasma_frequency_eV": 3.56, "resistivity_times_mean_free_path_along_best_axis_1e-16_ohm_m2": 17.2, "resistivity_times_mean_free_path_along_worst_axis_1e-16_ohm_m2": 67.2}, "ground_state": {"method": "r²SCAN", "program": "dft", "energy_above_hull_meV_per_atom": 91, "magnetic_order": "none"}, "notes_on_the_results": {"notes": ["The plasma frequency is 3.56 eV along a, 2.64 along c and 1.70 along b, with a root mean square of 2.74. On their own k-mesh, these sums have 0.51 states per eV and atom at the Fermi level.", "The resistivity times λ is 17.2 × 10⁻¹⁶ Ω m² along a, 33.6 along c and 67.2 along b, with a harmonic mean of 29.2."]}, "run_times": {"this_property": ["r²SCAN single point with band energies, 15 runs (16 atoms, 120 k-points): from 15 s (bands at 96 k-points) to 2.1 min (bands at 963 k-points) on 16 vCPUs, summing to 18 min.", "BoltzTraP2, band interpolation and Boltzmann transport, 5 runs (16 atoms, 10 bands): from 3 s (42 irreducible k-points) to 12 s (1,396 irreducible k-points) on 4 vCPUs (AMD EPYC), summing to 25 s.", "BoltzTraP2, band interpolation and Boltzmann transport (16 atoms, 10 bands, 3,855 irreducible k-points): 71 s on 32 vCPUs (AMD EPYC).", "Together these used 5.5 vCPU-hours."]}}